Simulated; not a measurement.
{"formula": "SrNi3Rh4O12", "space_group": "Im-3", "property": "magnetocrystalline anisotropy and orbital moments", "method": {"name": "r²SCAN with spin–orbit coupling, by second variation with a local stand-in for r²SCAN's exchange–correlation kernel in the spins' response", "program": "dft", "known_error": "On 20 ferromagnetic metals in our tests, given their measured structures and orders, it had the measured easy direction for 15 and the anisotropy constant within a factor of two for 10, but another order can reverse its sign."}, "notes": ["These values belong to the calculated collinear order, which may well not be the real one, and another order would have others.", "The finest k-mesh has 216 points, with 120 empty bands and a smearing of 0.1 eV.", "In the calculated order, spins are opposed in all of the Ni–Rh pairs at 3.23 Å and in none of the Ni–Ni pairs at 3.73 Å. The real crystal's pattern can be another.", "The remaining notes are on the crystal's structure and ground state.", "r²SCAN+U can choose the wrong magnetic order, or give one to a crystal that really has none."], "caution": "The crystal's structure or ground state is in some doubt; see the notes after the results.", "values": {"anisotropy_constant_MJ_per_m3": null}, "structure": {"cell": {"a": 7.464}, "sites": [["Sr", "2a", 0, 0, 0], ["Ni", "6b", 0, 0.5, 0.5], ["Rh", "8c", 0.25, 0.25, 0.25], ["O", "24g", 0, 0.1777, 0.3117]], "relaxed_in": "r²SCAN+U (U = 2.4 eV on Ni)", "starting_structure": "a calculated one from the Open Quantum Materials Database"}, "ground_state": {"method": "r²SCAN+U", "program": "dft", "energy_above_hull_meV_per_atom": 87, "magnetic_order": "ferrimagnetic", "kind_of_order_is_decided_in_this_method": false}, "notes_on_the_results": {"notes": ["None of the figures below is given as a value, since it is an oxide or a halide that comes out as a metal, which is often false and then spoils the anisotropy.", "Spin–orbit coupling is added to the collinear state by second variation. In r²SCAN the spin moments within atomic spheres are Ni 0.88, Rh −0.19, O −0.04 μB. This calculation leaves out the U, so its moments and gap differ from the ground state's. The net spin moment gives μ₀M = 0.08 T.", "Orbital moments within atomic spheres, in second variation, with the spins along a, and positive where parallel to the atom's spin: Ni 0.060; Rh 0.027 μB.", "The remaining notes are on the crystal's structure and ground state.", "The magnetic order is undecided, since the lowest states are too close to rank with confidence.", "The crystal comes out as a metal with its U, which suits insulators: a U favours moments, and an order of charges or orbitals that would open a gap can be missed.", "The ground state leaves out spin–orbit coupling, which is strong on Rh, and can change or remove the moments, and with them the order and any gap."]}, "run_times": {"this_property": ["r²SCAN single point with force-theorem magnetic anisotropy, 2 runs (20 atoms, 6×6×6 k-mesh, spin-polarised): 38 to 93 s each on 16 vCPUs (Intel Xeon)."]}}